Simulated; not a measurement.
{"formula": "Sr3YIr8", "space_group": "R3m", "property": "electric field gradients and quadrupole couplings", "method": {"name": "r²SCAN", "program": "dft", "known_error": "These runs use the DFT code's usual PAW data, as the ground state did."}, "notes": ["The gradients are for atoms at rest. Vzz is the tensor's principal value of largest size. A coupling is the size of eQVzz/h, for the isotope's tabulated quadrupole moment Q (Stone, IAEA, INDC(NDS)-0833, 2021). A site's number counts its element's sites in the structure's order.", "Spin–orbit coupling is left out, which can move the gradients at and beside Ir. In our tests it moved some heavy elements' by next to nothing, and Bi's in Bi₂Se₃ by over half.", "The gradients are those of the magnetic state, whose order, uneven filling of the orbitals or slight distortion can give a site a gradient or an asymmetry that the structure's symmetry forbids. Where it makes a site's atoms differ, the largest is given. An NQR line leaves out the hyperfine field of that order, which would split it."], "caution": "Some of these results are doubtful; see the notes after them.", "values": {"sites": {"Sr1": {"Vzz_1e21_V_per_m2": 1.29, "asymmetry": 0.0, "isotope": "87Sr", "quadrupole_coupling_size_MHz": 9.53, "highest_NQR_line_MHz": 1.59}, "Sr2": {"Vzz_1e21_V_per_m2": -0.15, "asymmetry": 0.0, "isotope": "87Sr", "quadrupole_coupling_size_MHz": 1.1, "highest_NQR_line_MHz": 0.184}, "Sr3": {"Vzz_1e21_V_per_m2": -0.95, "asymmetry": 0.0, "isotope": "87Sr", "quadrupole_coupling_size_MHz": 7.02, "highest_NQR_line_MHz": 1.17}, "Y": {"Vzz_1e21_V_per_m2": -0.17, "asymmetry": 0.0}, "Ir1": {"Vzz_1e21_V_per_m2": -20.7, "asymmetry": 0.0, "Vzz_axis": "along c", "isotope": "191Ir", "quadrupole_coupling_size_MHz": 409, "highest_NQR_line_MHz": 204}, "Ir2": {"Vzz_1e21_V_per_m2": -17.3, "asymmetry": 0.0, "Vzz_axis": "along c", "isotope": "191Ir", "quadrupole_coupling_size_MHz": 341, "highest_NQR_line_MHz": 171}, "Ir3": {"Vzz_1e21_V_per_m2": -18.9, "asymmetry": 0.01, "Vzz_axis": "at 34° to its shortest bond (to Ir)", "isotope": "191Ir", "quadrupole_coupling_size_MHz": 374, "highest_NQR_line_MHz": 187}, "Ir4": {"Vzz_1e21_V_per_m2": -19.7, "asymmetry": 0.01, "Vzz_axis": "at 35° to its shortest bond (to Ir)", "isotope": "191Ir", "quadrupole_coupling_size_MHz": 389, "highest_NQR_line_MHz": 195}}}, "structure": {"cell": {"a": 5.42, "c": 26.486}, "sites": [["Sr", "3a", 0, 0, 0], ["Sr", "3a", 0, 0, 0.124], ["Sr", "3a", 0, 0, 0.4969], ["Y", "3a", 0, 0, 0.6232], ["Ir", "3a", 0, 0, 0.3106], ["Ir", "3a", 0, 0, 0.8106], ["Ir", "9b", 0.1646, 0.8354, 0.8963], ["Ir", "9b", 0.1686, 0.8314, 0.392]], "relaxed_in": "r²SCAN", "starting_structure": "a calculated one from the Alexandria database"}, "ground_state": {"method": "r²SCAN", "program": "dft", "energy_above_hull_meV_per_atom": 41, "magnetic_order": "ferromagnetic", "kind_of_order_is_decided_in_this_method": false}, "notes_on_the_results": {"notes": ["By Löwdin's projections in the DFT code, Ir1's d orbitals hold 7.94 electrons, and dxy + dx²−y² − (dxz + dyz)/2 − dz² is +0.30, with z along the axis of Vzz; Ir3's d orbitals hold 7.98 electrons, and dxy + dx²−y² − (dxz + dyz)/2 − dz² is +0.34, with z along the axis of Vzz; Ir4's d orbitals hold 7.98 electrons, and dxy + dx²−y² − (dxz + dyz)/2 − dz² is +0.35, with z along the axis of Vzz. These counts move charge from anions to cations, so they compare only between sites with like neighbours, and to about 0.03 electron. A positive imbalance makes Vzz more positive, but uneven p orbitals, which aren't counted, often outweigh it.", "The gradient at Ir1, Ir2, Ir3 and Ir4 is less sure than the known error says.", "At Sr1, Sr2, Sr3 and Y, a coarser mesh of k-points may change the gradient by up to a quarter, or by 0.04 × 10²¹ V/m² where it is small.", "The remaining notes are on the crystal's structure and ground state.", "The magnetic order is undecided, since the lowest states are too close to rank with confidence. DFT often gives a metal weak moments that the real one lacks, so this one's may not be real.", "The moments vanish in a run with spin–orbit coupling, so the magnetic order that is given may exist only without it."]}, "run_times": {"this_property": ["r²SCAN single point with electric field gradients (12 atoms, 864 k-points, spin-polarised): 78 s on 16 vCPUs (Intel Xeon).", "r²SCAN single point with electric field gradients on a coarser k-mesh as a check (12 atoms, 500 k-points, spin-polarised): 4.6 min on 4 vCPUs (Intel Xeon).", "r²SCAN single point (12 atoms, 500 k-points, spin-polarised): 65 s on 16 vCPUs (AMD EPYC).", "Together these used 57 vCPU-minutes."]}}